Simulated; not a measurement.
{"formula": "CaGd2S2F4", "space_group": "I4/mmm", "property": "Bader charges", "method": {"name": "r²SCAN, with Bader's analysis of the density", "program": "our DFT code", "known_error": "In our tests on over 100 crystals, our DFT code's and VASP's mean charges of an element differed by 0.01 e in the median, and by about 0.3 e at most, in perchlorates, where our DFT code's match a calculation with all the electrons."}, "notes": ["A Bader charge is not an oxidation state: in a salt it's usually smaller, and in an alloy it also counts how the atoms share the space.", "Our own script averages the atoms' charges, and gives any maximum of the density on a bond between two like atoms of a non-metal or metalloid to those atoms.", "The remaining notes are on the crystal's structure and ground state.", "The gap in r²SCAN is typically 20 to 30% too narrow, by our tests.", "r²SCAN can choose the wrong magnetic order, or give one to a crystal that really has none."], "values": {"mean_charges_e": {"Ca": 1.69, "Gd": 2.09, "S": -1.26, "F": -0.84}, "mean_basin_volumes_Å3": {"Ca": 11.1, "Gd": 14.9, "S": 24.2, "F": 12.9}}, "structure": {"cell": {"a": 3.839, "c": 19.141}, "sites": [["Ca", "2a", 0, 0, 0], ["Gd", "4e", 0, 0, 0.3471], ["S", "4e", 0, 0, 0.1975], ["F", "8g", 0, 0.5, 0.0703]], "relaxed_in": "r²SCAN", "starting_structure": "a calculated one, made by putting other elements into a structure from the Materials Project or the Crystallography Open Database and relaxing it with the learned potential PET-OMat"}, "ground_state": {"method": "r²SCAN", "program": "our DFT code", "energy_above_hull_meV_per_atom": 0, "magnetic_order": "antiferromagnetic"}, "run_times": {"this_property": ["Our DFT code, r²SCAN single point with Bader charges (18 atoms, 196 k-points, spin-polarised): 61 s on 16 vCPUs (Intel Xeon)."]}}